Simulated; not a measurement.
{"formula": "CaYAgSe3", "space_group": "P2_1/m", "property": "refractive index and optical absorption", "method": {"name": "r²SCAN+rVV10 by independent particles, moved to HSE06's gap, without excitons, local fields, phonons or spin–orbit coupling", "program": "dft", "known_error": "In our tests on 54 crystals with direct gaps over 1.2 eV, it missed the refractive index measured below the gap by 3% on average, while Abbe numbers were about a quarter too high, and absorption near the edge was often only half the measured."}, "notes": ["The onsets share the error of HSE06's gap. In our tests on 80 compounds of Cu or Ag, HSE06 missed the measured gap by 0.35 eV on average, and was usually too narrow.", "Coordinates of k are in the reciprocal axes of the conventional cell.", "The remaining notes are on the crystal's structure and ground state.", "r²SCAN+rVV10 puts Cu's and Ag's filled d levels too high, so such a compound's gap is typically 0.6 to 1.1 eV too narrow, and can close."], "caution": "Some of these results are doubtful; see the notes after them.", "values": {"refractive_index_at_long_wavelengths": 2.62, "electronic_permittivity": 6.85, "refractive_index_at_589_nm": 2.88, "refractive_index_at_589_nm_by_polarisation": {"perpendicular to the ab plane": 2.84, "along b": 2.88, "along a": 2.92}, "birefringence_at_long_wavelengths": 0.032, "birefringence_at_589_nm": 0.078, "abbe_number": null, "onset_of_direct_absorption_at_1_per_μm_eV": 2.19, "onset_above_band_gap_eV": 0.65, "onset_of_direct_absorption_at_10_per_μm_eV": 3.22, "direct_absorption_at_589_nm_per_μm": 0.65, "efficiency_of_an_ideal_solar_cell_0.5_μm_thick_by_direct_absorption_percent": 14.3}, "structure": {"cell": {"a": 8.115, "b": 4.059, "c": 9.175, "beta": 103.33}, "sites": [["Ag", "2e", 0.0929, 0.25, 0.0829], ["Ca", "2e", 0.1997, 0.25, 0.7479], ["Y", "2e", 0.6772, 0.25, 0.6696], ["Se", "2e", 0.0844, 0.25, 0.3666], ["Se", "2e", 0.5744, 0.25, 0.3464], ["Se", "2e", 0.7276, 0.25, 0.9904]], "relaxed_in": "r²SCAN+rVV10", "starting_structure": "a calculated one from the Alexandria database"}, "ground_state": {"method": "r²SCAN+rVV10", "program": "dft", "energy_above_hull_meV_per_atom": 36, "magnetic_order": "none"}, "notes_on_the_results": {"notes": ["Every transition is moved up by 0.48 eV, which makes the least direct gap 1.59 eV, as in HSE06. The band gap in HSE06 is 1.55 eV, and without phonons nothing is absorbed between the two.", "The transition across r²SCAN+rVV10's least direct gap, at the zone-boundary point k = (0, 0, 0.5), is weak: its Kane energy 2|p|²/m is 0.02 eV, as a mean over polarisations. The first transition at that point whose mean Kane energy is 1 eV or more lies 1.26 eV higher.", "Direct absorption that is under 1 per μm, but can still matter in a thick piece, begins at the least direct gap of 1.59 eV.", "Some polarisation reaches 1 per μm at 1.95 eV, and at 2.63 eV all of them do, a spread of 0.67 eV. The first polarisation lies along b and the last at 5° from c, 90° apart.", "Up to 9 eV, the mean ε₂, smoothed, has peaks of 10 at 4.2 eV and 8.2 at 6.4 eV.", "Light of 589 nm lies above the direct gap, so the index there is the real part of a complex one, which we haven't tested and which can change fast with the wavelength. The mean index rises by 0.2028 from 656 to 486 nm, for an Abbe number of 9.3, which doesn't count, since the crystal absorbs at or near those wavelengths.", "Sunlight (AM1.5G) offers 27.4 mA/cm² above the band gap of 1.55 eV, of which a film 500 nm thick on a mirror, with no reflection at its front, absorbs 12.7. With only the radiative loss of a perfect absorber with that gap, a film's efficiency would be 14.3%."]}, "run_times": {"this_property": ["HSE06 single point with band energies (12 atoms, 48 k-points, bands at 2 k-points): 39 s on 16 vCPUs (AMD EPYC).", "r²SCAN+rVV10 single point with independent-particle optics, 2 runs (12 atoms, 60 k-points): 30 s (1 k-point for the optics, 39 empty bands) and 12 min (75 empty bands) on 4 vCPUs (AMD EPYC).", "Together these used 61 vCPU-minutes."]}}